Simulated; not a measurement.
{"formula": "ZrPdCuAl", "space_group": "P-3m1", "property": "Bader charges", "method": {"name": "r²SCAN, with Bader's analysis of the density", "program": "our DFT code", "known_error": "In our tests on over 100 crystals, our DFT code's and VASP's mean charges of an element differed by 0.01 e in the median, and by about 0.3 e at most, in perchlorates, where our DFT code's match a calculation with all the electrons."}, "notes": ["Sites are numbered by element in the order of the structure's list, and are given only where an element's atoms differ by 0.05 e or more.", "A Bader charge is not an oxidation state: in a salt it's usually smaller, and in an alloy it also counts how the atoms share the space.", "Our own script averages the atoms' charges, and gives any maximum of the density on a bond between two like atoms of a non-metal or metalloid to those atoms.", "Electrons between the atoms, as in an electride, count as an atom's unless the density has a maximum there."], "values": {"mean_charges_e": {"Zr": 1.68, "Pd": -1.76, "Cu": -1.28, "Al": 1.37}, "charges_of_unlike_sites_e": {"Al1": 1.05, "Al2": 1.68}, "mean_basin_volumes_Å3": {"Zr": 14.2, "Pd": 22.7, "Cu": 18.2, "Al": 9.8}}, "structure": {"cell": {"a": 4.245, "c": 8.323}, "sites": [["Zr", "2d", "1/3", "2/3", 0.2442], ["Pd", "2d", "1/3", "2/3", 0.5899], ["Cu", "2d", "1/3", "2/3", 0.9172], ["Al", "1a", 0, 0, 0], ["Al", "1b", 0, 0, 0.5]], "relaxed_in": "r²SCAN", "starting_structure": "a calculated one from the Open Quantum Materials Database"}, "ground_state": {"method": "r²SCAN", "program": "our DFT code", "energy_above_hull_meV_per_atom": 28, "magnetic_order": "none"}, "run_times": {"this_property": ["Our DFT code, r²SCAN single point with Bader charges (8 atoms, 882 k-points): 37 s on 4 vCPUs (Intel Xeon)."]}}